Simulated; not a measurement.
{"formula": "RbCu2TaS4", "space_group": "Ama2", "property": "Bader charges", "method": {"name": "r²SCAN, with Bader's analysis of the density", "program": "our DFT code", "known_error": "In our tests on over 100 crystals, our DFT code's and VASP's mean charges of an element differed by 0.01 e in the median, and by about 0.3 e at most, in perchlorates, where our DFT code's match a calculation with all the electrons."}, "notes": ["Sites are numbered by element in the order of the structure's list, and are given only where an element's atoms differ by 0.05 e or more.", "A Bader charge is not an oxidation state: in a salt it's usually smaller, and in an alloy it also counts how the atoms share the space.", "Our own script averages the atoms' charges, and gives any maximum of the density on a bond between two like atoms of a non-metal or metalloid to those atoms.", "The values leave out spin–orbit coupling.", "The remaining notes are on the crystal's structure and ground state.", "r²SCAN puts Cu's and Ag's filled d levels too high, so such a compound's gap is typically 0.6 to 1.1 eV too narrow, and can close."], "values": {"mean_charges_e": {"Rb": 0.87, "Cu": 0.48, "Ta": 1.93, "S": -0.94}, "charges_of_unlike_sites_e": {"S1": -1.03, "S2": -0.88, "S3": -0.92}, "mean_basin_volumes_Å3": {"Rb": 29.7, "Cu": 13.8, "Ta": 13.8, "S": 31.1}}, "structure": {"cell": {"a": 7.516, "b": 18.81, "c": 5.529}, "sites": [["Rb", "4b", 0.25, 0.1804, 0], ["Cu", "4a", 0, 0, 0.272], ["Cu", "4b", 0.25, 0.3974, 0.2543], ["Ta", "4b", 0.25, 0.3916, 0.754], ["S", "4b", 0.25, 0.2963, 0.4994], ["S", "4b", 0.25, 0.4939, 0.5195], ["S", "8c", 0.0033, 0.3963, 0.9984]], "relaxed_in": "r²SCAN", "starting_structure": "a calculated one from the Open Quantum Materials Database"}, "ground_state": {"method": "r²SCAN", "program": "our DFT code", "energy_above_hull_meV_per_atom": 0, "magnetic_order": "none"}, "run_times": {"this_property": ["Our DFT code, r²SCAN single point with Bader charges (16 atoms, 135 k-points): 77 s on 4 vCPUs (Intel Xeon)."]}}